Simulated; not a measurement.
{"material": "amorphous Zr₀.₉Dy₀.₁O₁.₉₅ on 4H-SiC", "family": "amorphous insulators on GaN and silicon carbide", "design": {"channel": "4H-SiC", "host": "Zr", "guest": "Dy", "share": 0.1, "nitrogen": 0}, "what": "one periodic stack of amorphous Zr₀.₉Dy₀.₁O₁.₉₅ and 4H-SiC(0001), with two interfaces", "formula": "Dy4Zr31C120H24O80Si120", "method": "Quenched from the melt with the learned potential PET-MAD, and partly relaxed in r²SCAN (our DFT code) with the channel's inner planes held. The barriers use this stack's line-up, HSE06 edges for the channel, and dielectric-dependent PBE0 edges for the vibrating glass. The channel is two mirrored halves, whose backs are capped with hydrogen and face each other across a gap.", "check_against_measurements": {"summary": "Barriers for holes were compared with 18 photoemission values from three groups, mostly of simple oxides on GaN. A change of insulator within one group's values was 0.63 eV off, against 1.03 eV for predicting no change, but among the metal oxides alone it was hardly better than predicting no change. Barriers for electrons failed the same check (1.6 eV off, no better than no change), and oxynitrides, the interface's own dipole and the other properties are unchecked.", "properties": {"barrier for holes": {"bar": "missed, with an error in a change of 0.63 eV, where 0.5 was allowed and predicting no change gives 1.03", "least_change_taken_as_resolved": "0.65 eV"}}, "failed": {"barrier for electrons": "an error in a change of 1.63 eV, against a bar of 0.50 and 1.60 for predicting no change"}}, "known_limit": "Against 12 measured cases on GaN and SiC, ten of this method's conduction edges were within about 0.8 eV, as often high as low. MgO's was about 3 eV too low, and that of an oxide of Al and Ti 1.5 eV too high. So a change in the barrier for electrons between insulators was no better than predicting none. Where our DFT code holds a lanthanide's 4f shell in the core, it uses pslibrary's PAW files with an added f projector. That projector was set by agreement with VASP, so a repeat in VASP isn't wholly independent.", "caveats": ["The learned potential treated Dy as Y. DFT has Dy with its 4f shell in the core, so the edges leave out any 4f levels.", "By our own rule, a cell is partly crystallised if its cations' strongest Bragg peak is over half a perfect crystal's. Glassy ones have 0.15 to 0.4 of it, and some lie between.", "The hybrid's gaps of these glasses can miss those of real films by about 2 eV either way. Silica's is 9.9 eV against a measured 8.9 (Afanas'ev and Stesmans, 2000), and MgO's barriers on GaN are 2.3 eV for holes and 0.1 for electrons, against a measured 1.2 and 2.8 (Supardan and colleagues, 2019)."], "quench_ps": 13.8, "partly_crystallised": false, "strongest_bragg_peak_of_the_cations": 0.265, "barriers_ev": {"electrons": 0.389, "holes": 1.972}, "r2scan_gap_at_one_k_point_ev": 2.812, "largest_force_left_ev_angstrom": 0.099, "structure_from_learned_potential": {"lattice_angstrom": [[9.228, 5.328, 0.0], [-9.228, 5.328, 0.0], [0.0, 0.0, 45.299]], "sites_fractional": [["Si", 0.9945, 0.5018, 0.6061], ["Si", 0.1656, 0.8377, 0.6071], ["Si", 0.9953, 0.005, 0.605], ["Si", 0.1661, 0.3403, 0.6039], ["Si", 0.33, 0.671, 0.6046], ["Si", 0.3293, 0.167, 0.6053], ["Si", 0.4954, 0.5043, 0.6048], ["Si", 0.6652, 0.8391, 0.6041], ["Si", 0.4965, 0.0033, 0.607], ["Si", 0.6621, 0.3346, 0.6047], ["Si", 0.8309, 0.6656, 0.6053], ["Si", 0.8298, 0.1696, 0.6037], ["C", 0.1618, 0.6691, 0.592], ["C", 0.3313, 0.0022, 0.5916], ["C", 0.1648, 0.1706, 0.5912], ["C", 0.3316, 0.5047, 0.5904], ["C", 0.4978, 0.8377, 0.5916], ["C", 0.4956, 0.3357, 0.5919], ["C", 0.6653, 0.6697, 0.5916], ["C", 0.8307, 0.003, 0.5901], ["C", 0.6619, 0.1681, 0.5912], ["C", 0.8297, 0.5005, 0.5908], ["C", 0.9974, 0.836, 0.5927], ["C", 0.9983, 0.3374, 0.5914], ["Si", 0.1655, 0.6672, 0.55], ["Si", 0.3331, 0.0002, 0.5499], ["Si", 0.1665, 0.1672, 0.5495], ["Si", 0.3331, 0.5008, 0.5491], ["Si", 0.4996, 0.8345, 0.5497], ["Si", 0.4991, 0.3335, 0.5497], ["Si", 0.6666, 0.6671, 0.5496], ["Si", 0.8329, 0.0003, 0.549], ["Si", 0.6652, 0.1665, 0.5496], ["Si", 0.833, 0.5001, 0.5494], ["Si", 0.9997, 0.8337, 0.5502], ["Si", 0.9999, 0.3344, 0.5494], ["C", 0.1667, 0.5, 0.5356], ["C", 0.3333, 0.8333, 0.5356], ["C", 0.1667, 1.0, 0.5356], ["C", 0.3333, 0.3333, 0.5356], ["C", 0.5, 0.6667, 0.5356], ["C", 0.5, 0.1667, 0.5356], ["C", 0.6667, 0.5, 0.5356], ["C", 0.8333, 0.8333, 0.5356], ["C", 0.6667, 1.0, 0.5356], ["C", 0.8333, 0.3333, 0.5356], ["C", 0.0, 0.6667, 0.5356], ["C", 0.0, 0.1667, 0.5356], ["Si", 0.1667, 0.5, 0.4938], ["Si", 0.3333, 0.8333, 0.4938], ["Si", 0.1667, 1.0, 0.4938], ["Si", 0.3333, 0.3333, 0.4938], ["Si", 0.5, 0.6667, 0.4938], ["Si", 0.5, 0.1667, 0.4938], ["Si", 0.6667, 0.5, 0.4938], ["Si", 0.8333, 0.8333, 0.4938], ["Si", 0.6667, 1.0, 0.4938], ["Si", 0.8333, 0.3333, 0.4938], ["Si", 0.0, 0.6667, 0.4938], ["Si", 0.0, 0.1667, 0.4938], ["C", 0.1667, 0.6667, 0.4799], ["C", 0.3333, 0.0, 0.4799], ["C", 0.1667, 0.1667, 0.4799], ["C", 0.3333, 0.5, 0.4799], ["C", 0.5, 0.8333, 0.4799], ["C", 0.5, 0.3333, 0.4799], ["C", 0.6667, 0.6667, 0.4799], ["C", 0.8333, 0.0, 0.4799], ["C", 0.6667, 0.1667, 0.4799], ["C", 0.8333, 0.5, 0.4799], ["C", 0.0, 0.8333, 0.4799], ["C", 0.0, 0.3333, 0.4799], ["Si", 0.1667, 0.6667, 0.4382], ["Si", 0.3333, 0.0, 0.4382], ["Si", 0.1667, 0.1667, 0.4382], ["Si", 0.3333, 0.5, 0.4382], ["Si", 0.5, 0.8333, 0.4382], ["Si", 0.5, 0.3333, 0.4382], ["Si", 0.6667, 0.6667, 0.4382], ["Si", 0.8333, 0.0, 0.4382], ["Si", 0.6667, 0.1667, 0.4382], ["Si", 0.8333, 0.5, 0.4382], ["Si", 0.0, 0.8333, 0.4382], ["Si", 0.0, 0.3333, 0.4382], ["C", 1.0, 0.5, 0.4244], ["C", 0.1667, 0.8333, 0.4244], ["C", 0.0, 0.0, 0.4244], ["C", 0.1667, 0.3333, 0.4244], ["C", 0.3333, 0.6667, 0.4244], ["C", 0.3333, 0.1667, 0.4244], ["C", 0.5, 0.5, 0.4244], ["C", 0.6667, 0.8333, 0.4244], ["C", 0.5, 1.0, 0.4244], ["C", 0.6667, 0.3333, 0.4244], ["C", 0.8333, 0.6667, 0.4244], ["C", 0.8333, 0.1667, 0.4244], ["Si", 1.0, 0.5, 0.3826], ["Si", 0.1667, 0.8333, 0.3826], ["Si", 0.0, 0.0, 0.3826], ["Si", 0.1667, 0.3333, 0.3826], ["Si", 0.3333, 0.6667, 0.3826], ["Si", 0.3333, 0.1667, 0.3826], ["Si", 0.5, 0.5, 0.3826], ["Si", 0.6667, 0.8333, 0.3826], ["Si", 0.5, 1.0, 0.3826], ["Si", 0.6667, 0.3333, 0.3826], ["Si", 0.8333, 0.6667, 0.3826], ["Si", 0.8333, 0.1667, 0.3826], ["C", 0.1667, 0.6667, 0.3687], ["C", 0.3333, 0.0, 0.3687], ["C", 0.1667, 0.1667, 0.3687], ["C", 0.3333, 0.5, 0.3687], ["C", 0.5, 0.8333, 0.3687], ["C", 0.5, 0.3333, 0.3687], ["C", 0.6667, 0.6667, 0.3687], ["C", 0.8333, 0.0, 0.3687], ["C", 0.6667, 0.1667, 0.3687], ["C", 0.8333, 0.5, 0.3687], ["C", 0.0, 0.8333, 0.3687], ["C", 0.0, 0.3333, 0.3687], ["H", 0.1667, 0.6667, 0.3451], ["H", 0.3333, 0.0, 0.3451], ["H", 0.1667, 0.1667, 0.3451], ["H", 0.3333, 0.5, 0.3451], ["H", 0.5, 0.8333, 0.3451], ["H", 0.5, 0.3333, 0.3451], ["H", 0.6667, 0.6667, 0.3451], ["H", 0.8333, 0.0, 0.3451], ["H", 0.6667, 0.1667, 0.3451], ["H", 0.8333, 0.5, 0.3451], ["H", 0.0, 0.8333, 0.3451], ["H", 0.0, 0.3333, 0.3451], ["Si", 0.0034, 0.4965, 0.0004], ["Si", 0.1719, 0.8355, 0.9987], ["Si", 0.0039, 0.9989, 0.9995], ["Si", 0.1688, 0.3319, 0.001], ["Si", 0.3378, 0.6655, 0.9988], ["Si", 0.3376, 0.1681, 0.9986], ["Si", 0.5057, 0.4997, 0.0006], ["Si", 0.6707, 0.8343, 0.0013], ["Si", 0.5034, 0.9978, 0.0004], ["Si", 0.6716, 0.3348, 0.9984], ["Si", 0.8388, 0.6662, 0.0014], ["Si", 0.8346, 0.164, 0.0012], ["C", 0.1707, 0.6669, 0.0125], ["C", 0.3362, 0.0003, 0.0133], ["C", 0.1699, 0.1659, 0.0135], ["C", 0.3374, 0.4999, 0.0134], ["C", 0.5017, 0.8308, 0.0142], ["C", 0.5046, 0.3335, 0.0134], ["C", 0.671, 0.6663, 0.0143], ["C", 0.8375, 0.9992, 0.0144], ["C", 0.6681, 0.167, 0.0134], ["C", 0.8373, 0.4988, 0.0138], ["C", 0.0051, 0.833, 0.0137], ["C", 0.0026, 0.3319, 0.0147], ["Si", 0.1676, 0.6671, 0.055], ["Si", 0.3335, 0.0001, 0.0552], ["Si", 0.1672, 0.1664, 0.0553], ["Si", 0.3342, 0.5003, 0.0555], ["Si", 0.4998, 0.8327, 0.0557], ["Si", 0.5008, 0.3331, 0.0552], ["Si", 0.6673, 0.6664, 0.0559], ["Si", 0.8343, 0.9999, 0.0558], ["Si", 0.6665, 0.167, 0.0553], ["Si", 0.8337, 0.4994, 0.0556], ["Si", 0.0013, 0.8335, 0.0555], ["Si", 0.0004, 0.3331, 0.0559], ["C", 0.1667, 0.5, 0.0694], ["C", 0.3333, 0.8333, 0.0694], ["C", 0.1667, 1.0, 0.0694], ["C", 0.3333, 0.3333, 0.0694], ["C", 0.5, 0.6667, 0.0694], ["C", 0.5, 0.1667, 0.0694], ["C", 0.6667, 0.5, 0.0694], ["C", 0.8333, 0.8333, 0.0694], ["C", 0.6667, 1.0, 0.0694], ["C", 0.8333, 0.3333, 0.0694], ["C", 0.0, 0.6667, 0.0694], ["C", 0.0, 0.1667, 0.0694], ["Si", 0.1667, 0.5, 0.1112], ["Si", 0.3333, 0.8333, 0.1112], ["Si", 0.1667, 1.0, 0.1112], ["Si", 0.3333, 0.3333, 0.1112], ["Si", 0.5, 0.6667, 0.1112], ["Si", 0.5, 0.1667, 0.1112], ["Si", 0.6667, 0.5, 0.1112], ["Si", 0.8333, 0.8333, 0.1112], ["Si", 0.6667, 1.0, 0.1112], ["Si", 0.8333, 0.3333, 0.1112], ["Si", 0.0, 0.6667, 0.1112], ["Si", 0.0, 0.1667, 0.1112], ["C", 0.1667, 0.6667, 0.1251], ["C", 0.3333, 0.0, 0.1251], ["C", 0.1667, 0.1667, 0.1251], ["C", 0.3333, 0.5, 0.1251], ["C", 0.5, 0.8333, 0.1251], ["C", 0.5, 0.3333, 0.1251], ["C", 0.6667, 0.6667, 0.1251], ["C", 0.8333, 0.0, 0.1251], ["C", 0.6667, 0.1667, 0.1251], ["C", 0.8333, 0.5, 0.1251], ["C", 0.0, 0.8333, 0.1251], ["C", 0.0, 0.3333, 0.1251], ["Si", 0.1667, 0.6667, 0.1668], ["Si", 0.3333, 0.0, 0.1668], ["Si", 0.1667, 0.1667, 0.1668], ["Si", 0.3333, 0.5, 0.1668], ["Si", 0.5, 0.8333, 0.1668], ["Si", 0.5, 0.3333, 0.1668], ["Si", 0.6667, 0.6667, 0.1668], ["Si", 0.8333, 0.0, 0.1668], ["Si", 0.6667, 0.1667, 0.1668], ["Si", 0.8333, 0.5, 0.1668], ["Si", 0.0, 0.8333, 0.1668], ["Si", 0.0, 0.3333, 0.1668], ["C", 1.0, 0.5, 0.1805], ["C", 0.1667, 0.8333, 0.1805], ["C", 0.0, 0.0, 0.1805], ["C", 0.1667, 0.3333, 0.1805], ["C", 0.3333, 0.6667, 0.1805], ["C", 0.3333, 0.1667, 0.1805], ["C", 0.5, 0.5, 0.1805], ["C", 0.6667, 0.8333, 0.1805], ["C", 0.5, 1.0, 0.1805], ["C", 0.6667, 0.3333, 0.1805], ["C", 0.8333, 0.6667, 0.1805], ["C", 0.8333, 0.1667, 0.1805], ["Si", 1.0, 0.5, 0.2223], ["Si", 0.1667, 0.8333, 0.2223], ["Si", 0.0, 0.0, 0.2223], ["Si", 0.1667, 0.3333, 0.2223], ["Si", 0.3333, 0.6667, 0.2223], ["Si", 0.3333, 0.1667, 0.2223], ["Si", 0.5, 0.5, 0.2223], ["Si", 0.6667, 0.8333, 0.2223], ["Si", 0.5, 1.0, 0.2223], ["Si", 0.6667, 0.3333, 0.2223], ["Si", 0.8333, 0.6667, 0.2223], ["Si", 0.8333, 0.1667, 0.2223], ["C", 0.1667, 0.6667, 0.2363], ["C", 0.3333, 0.0, 0.2363], ["C", 0.1667, 0.1667, 0.2363], ["C", 0.3333, 0.5, 0.2363], ["C", 0.5, 0.8333, 0.2363], ["C", 0.5, 0.3333, 0.2363], ["C", 0.6667, 0.6667, 0.2363], ["C", 0.8333, 0.0, 0.2363], ["C", 0.6667, 0.1667, 0.2363], ["C", 0.8333, 0.5, 0.2363], ["C", 0.0, 0.8333, 0.2363], ["C", 0.0, 0.3333, 0.2363], ["H", 0.1667, 0.6667, 0.2599], ["H", 0.3333, 0.0, 0.2599], ["H", 0.1667, 0.1667, 0.2599], ["H", 0.3333, 0.5, 0.2599], ["H", 0.5, 0.8333, 0.2599], ["H", 0.5, 0.3333, 0.2599], ["H", 0.6667, 0.6667, 0.2599], ["H", 0.8333, 0.0, 0.2599], ["H", 0.6667, 0.1667, 0.2599], ["H", 0.8333, 0.5, 0.2599], ["H", 0.0, 0.8333, 0.2599], ["H", 0.0, 0.3333, 0.2599], ["O", 0.5161, 0.6422, 0.9124], ["Zr", 0.5614, 0.7684, 0.733], ["Zr", 0.4665, 0.3408, 0.7206], ["O", 0.993, 0.0749, 0.8542], ["Zr", 0.3297, 0.9835, 0.6726], ["O", 0.9891, 0.4432, 0.8046], ["O", 0.3461, 0.1761, 0.9631], ["O", 0.9759, 0.1494, 0.694], ["O", 0.4592, 0.1611, 0.7037], ["O", 0.532, 0.8675, 0.8391], ["O", 0.266, 0.2183, 0.8489], ["O", 0.5548, 0.8993, 0.7631], ["O", 0.7175, 0.1024, 0.876], ["O", 0.848, 0.5149, 0.851], ["O", 0.3164, 0.1578, 0.6421], ["Zr", 0.1889, 0.4917, 0.8283], ["O", 0.1779, 0.8509, 0.6428], ["O", 0.3318, 0.4972, 0.8592], ["Zr", 0.3583, 0.8511, 0.9354], ["O", 0.1903, 0.6839, 0.8323], ["O", 0.8035, 0.8584, 0.6883], ["O", 0.5783, 0.26, 0.8741], ["O", 0.1203, 0.9981, 0.8001], ["Zr", 0.8785, 0.5266, 0.9335], ["Zr", 0.9655, 0.3228, 0.7167], ["O", 0.163, 0.026, 0.6923], ["O", 0.3262, 0.2713, 0.756], ["Zr", 0.9173, 0.8895, 0.7815], ["Zr", 0.0589, 0.9071, 0.9284], ["Zr", 0.3374, 0.1528, 0.791], ["O", 0.0963, 0.3865, 0.7523], ["O", 0.4983, 0.3218, 0.8114], ["Dy", 0.5921, 0.1078, 0.7373], ["O", 0.3554, 0.3343, 0.9064], ["O", 0.0328, 0.3515, 0.8599], ["Zr", 0.3373, 0.4784, 0.9341], ["O", 0.8403, 0.6641, 0.9646], ["Zr", 0.7847, 0.5823, 0.7413], ["O", 0.5124, 0.5072, 0.9636], ["Zr", 0.5009, 0.7013, 0.8684], ["O", 0.3393, 0.6639, 0.9618], ["Zr", 0.7822, 0.0078, 0.8452], ["O", 0.5116, 0.5436, 0.7437], ["O", 0.8384, 0.1636, 0.9657], ["O", 0.8227, 0.211, 0.7517], ["Zr", 0.4803, 0.3537, 0.8529], ["O", 0.139, 0.5052, 0.697], ["Zr", 0.9757, 0.936, 0.7153], ["O", 0.8382, 0.999, 0.8011], ["Zr", 0.0004, 0.6332, 0.8118], ["O", 0.6819, 0.3494, 0.9621], ["O", 0.6738, 0.8476, 0.6408], ["Zr", 0.9417, 0.2353, 0.7878], ["O", 0.4193, 0.0491, 0.7723], ["O", 0.7824, 0.257, 0.6912], ["O", 0.7991, 0.1967, 0.8235], ["O", 0.0085, 0.1494, 0.9125], ["Dy", 0.5013, 0.2601, 0.9276], ["O", 0.1519, 0.7202, 0.7748], ["O", 0.1687, 0.3414, 0.9646], ["O", 0.5001, 0.9798, 0.9646], ["Zr", 0.6664, 0.6706, 0.6659], ["Zr", 0.1608, 0.1785, 0.666], ["O", 0.0001, 0.0473, 0.7517], ["Zr", 0.8095, 0.4395, 0.6703], ["O", 0.9978, 0.4832, 0.9639], ["O", 0.8604, 0.6614, 0.7839], ["O", 0.4922, 0.5202, 0.6412], ["O", 0.6604, 0.3378, 0.641], ["Zr", 0.809, 0.673, 0.8728], ["O", 0.9258, 0.51, 0.7216], ["Zr", 0.1503, 0.6756, 0.7303], ["O", 0.4031, 0.0308, 0.9142], ["Zr", 0.8242, 0.3178, 0.8621], ["O", 0.8554, 0.8152, 0.9115], ["O", 0.8218, 0.165, 0.6392], ["O", 0.8184, 0.6473, 0.6419], ["O", 0.0225, 0.7048, 0.9126], ["O", 0.6738, 0.8293, 0.9655], ["Dy", 0.3793, 0.8358, 0.7965], ["O", 0.4115, 0.8005, 0.8952], ["O", 0.9986, 0.7714, 0.7297], ["O", 0.9723, 0.494, 0.6422], ["Zr", 0.7683, 0.0288, 0.6724], ["O", 0.7672, 0.7827, 0.7451], ["Zr", 0.3061, 0.5315, 0.6719], ["O", 0.5007, 0.6647, 0.6907], ["O", 0.3338, 0.6486, 0.7412], ["O", 0.1789, 0.3531, 0.6408], ["O", 0.6897, 0.5285, 0.6957], ["O", 0.6408, 0.367, 0.7452], ["Zr", 0.1473, 0.2616, 0.8805], ["O", 0.3315, 0.0063, 0.8334], ["O", 0.6053, 0.5662, 0.8573], ["O", 0.7249, 0.818, 0.8658], ["Zr", 0.3075, 0.4663, 0.7649], ["O", 0.1582, 0.3212, 0.801], ["O", 0.868, 0.3609, 0.9092], ["Zr", 0.9802, 0.2857, 0.9357], ["O", 0.7094, 0.5265, 0.9117], ["O", 0.3115, 0.3516, 0.6924], ["Dy", 0.4773, 0.0103, 0.8695], ["O", 0.6254, 0.9601, 0.7061], ["O", 0.0112, 0.9897, 0.9639], ["Zr", 0.6882, 0.6942, 0.9383], ["O", 0.3246, 0.6658, 0.6404], ["O", 0.9941, 0.0276, 0.6408], ["O", 0.2809, 0.8361, 0.7043], ["O", 0.1561, 0.0094, 0.8921], ["O", 0.9664, 0.7859, 0.8407], ["O", 0.4886, 0.004, 0.6433], ["Zr", 0.1376, 0.9916, 0.8476], ["O", 0.1807, 0.8417, 0.9614], ["O", 0.3592, 0.6039, 0.7992], ["O", 0.1666, 0.4354, 0.9113]]}, "structure_after_r2scan": {"lattice_angstrom": [[9.228, 5.328, 0.0], [-9.228, 5.328, 0.0], [0.0, 0.0, 45.299]], "sites_fractional": [["Si", 0.995, 0.4992, 0.606], ["Si", 0.1667, 0.8356, 0.6065], ["Si", 0.9955, 0.0027, 0.6049], ["Si", 0.1665, 0.3368, 0.6039], ["Si", 0.3301, 0.6679, 0.6046], ["Si", 0.3307, 0.1643, 0.6048], ["Si", 0.4963, 0.502, 0.6044], ["Si", 0.6658, 0.8359, 0.6041], ["Si", 0.4977, 0.0008, 0.6063], ["Si", 0.6632, 0.3325, 0.6045], ["Si", 0.8321, 0.6639, 0.6047], ["Si", 0.8301, 0.1668, 0.6036], ["C", 0.1623, 0.6667, 0.592], ["C", 0.3323, 0.0002, 0.5911], ["C", 0.1654, 0.168, 0.5912], ["C", 0.3316, 0.502, 0.5903], ["C", 0.4983, 0.8347, 0.5916], ["C", 0.4967, 0.3339, 0.5918], ["C", 0.6659, 0.6675, 0.5913], ["C", 0.8308, 0.0007, 0.5901], ["C", 0.663, 0.1665, 0.591], ["C", 0.8307, 0.4985, 0.5907], ["C", 0.9984, 0.8346, 0.5925], ["C", 0.9989, 0.3348, 0.5915], ["Si", 0.1655, 0.6666, 0.55], ["Si", 0.3333, 0.9998, 0.5497], ["Si", 0.1665, 0.1667, 0.5494], ["Si", 0.333, 0.5003, 0.5491], ["Si", 0.4997, 0.8339, 0.5497], ["Si", 0.4993, 0.3332, 0.5496], ["Si", 0.6666, 0.6668, 0.5494], ["Si", 0.8329, 0.9998, 0.549], ["Si", 0.6654, 0.1662, 0.5495], ["Si", 0.8331, 0.4996, 0.5493], ["Si", 0.9999, 0.8335, 0.55], ["Si", 1.0, 0.334, 0.5495], ["C", 0.1667, 0.5, 0.5356], ["C", 0.3333, 0.8333, 0.5356], ["C", 0.1667, 1.0, 0.5356], ["C", 0.3333, 0.3333, 0.5356], ["C", 0.5, 0.6667, 0.5356], ["C", 0.5, 0.1667, 0.5356], ["C", 0.6667, 0.5, 0.5356], ["C", 0.8333, 0.8333, 0.5356], ["C", 0.6667, 1.0, 0.5356], ["C", 0.8333, 0.3333, 0.5356], ["C", 0.0, 0.6667, 0.5356], ["C", 0.0, 0.1667, 0.5356], ["Si", 0.1667, 0.5, 0.4938], ["Si", 0.3333, 0.8333, 0.4938], ["Si", 0.1667, 1.0, 0.4938], ["Si", 0.3333, 0.3333, 0.4938], ["Si", 0.5, 0.6667, 0.4938], ["Si", 0.5, 0.1667, 0.4938], ["Si", 0.6667, 0.5, 0.4938], ["Si", 0.8333, 0.8333, 0.4938], ["Si", 0.6667, 1.0, 0.4938], ["Si", 0.8333, 0.3333, 0.4938], ["Si", 0.0, 0.6667, 0.4938], ["Si", 0.0, 0.1667, 0.4938], ["C", 0.1667, 0.6667, 0.4799], ["C", 0.3333, 0.0, 0.4799], ["C", 0.1667, 0.1667, 0.4799], ["C", 0.3333, 0.5, 0.4799], ["C", 0.5, 0.8333, 0.4799], ["C", 0.5, 0.3333, 0.4799], ["C", 0.6667, 0.6667, 0.4799], ["C", 0.8333, 0.0, 0.4799], ["C", 0.6667, 0.1667, 0.4799], ["C", 0.8333, 0.5, 0.4799], ["C", 0.0, 0.8333, 0.4799], ["C", 0.0, 0.3333, 0.4799], ["Si", 0.1667, 0.6667, 0.4382], ["Si", 0.3333, 0.0, 0.4382], ["Si", 0.1667, 0.1667, 0.4382], ["Si", 0.3333, 0.5, 0.4382], ["Si", 0.5, 0.8333, 0.4382], ["Si", 0.5, 0.3333, 0.4382], ["Si", 0.6667, 0.6667, 0.4382], ["Si", 0.8333, 0.0, 0.4382], ["Si", 0.6667, 0.1667, 0.4382], ["Si", 0.8333, 0.5, 0.4382], ["Si", 0.0, 0.8333, 0.4382], ["Si", 0.0, 0.3333, 0.4382], ["C", 1.0, 0.5, 0.4244], ["C", 0.1667, 0.8333, 0.4244], ["C", 0.0, 0.0, 0.4244], ["C", 0.1667, 0.3333, 0.4244], ["C", 0.3333, 0.6667, 0.4244], ["C", 0.3333, 0.1667, 0.4244], ["C", 0.5, 0.5, 0.4244], ["C", 0.6667, 0.8333, 0.4244], ["C", 0.5, 1.0, 0.4244], ["C", 0.6667, 0.3333, 0.4244], ["C", 0.8333, 0.6667, 0.4244], ["C", 0.8333, 0.1667, 0.4244], ["Si", 1.0, 0.5, 0.3826], ["Si", 0.1667, 0.8333, 0.3826], ["Si", 0.0, 0.0, 0.3826], ["Si", 0.1667, 0.3333, 0.3826], ["Si", 0.3333, 0.6667, 0.3826], ["Si", 0.3333, 0.1667, 0.3826], ["Si", 0.5, 0.5, 0.3826], ["Si", 0.6667, 0.8333, 0.3826], ["Si", 0.5, 1.0, 0.3826], ["Si", 0.6667, 0.3333, 0.3826], ["Si", 0.8333, 0.6667, 0.3826], ["Si", 0.8333, 0.1667, 0.3826], ["C", 0.1667, 0.6667, 0.3687], ["C", 0.3333, 0.0, 0.3687], ["C", 0.1667, 0.1667, 0.3687], ["C", 0.3333, 0.5, 0.3687], ["C", 0.5, 0.8333, 0.3687], ["C", 0.5, 0.3333, 0.3687], ["C", 0.6667, 0.6667, 0.3687], ["C", 0.8333, 0.0, 0.3687], ["C", 0.6667, 0.1667, 0.3687], ["C", 0.8333, 0.5, 0.3687], ["C", 0.0, 0.8333, 0.3687], ["C", 0.0, 0.3333, 0.3687], ["H", 0.1667, 0.6667, 0.3451], ["H", 0.3333, 0.0, 0.3451], ["H", 0.1667, 0.1667, 0.3451], ["H", 0.3333, 0.5, 0.3451], ["H", 0.5, 0.8333, 0.3451], ["H", 0.5, 0.3333, 0.3451], ["H", 0.6667, 0.6667, 0.3451], ["H", 0.8333, 0.0, 0.3451], ["H", 0.6667, 0.1667, 0.3451], ["H", 0.8333, 0.5, 0.3451], ["H", 0.0, 0.8333, 0.3451], ["H", 0.0, 0.3333, 0.3451], ["Si", 0.0009, 0.4955, 0.0003], ["Si", 0.1704, 0.8345, 0.9981], ["Si", 0.0022, 0.9985, 0.9994], ["Si", 0.1666, 0.3315, 0.0012], ["Si", 0.3365, 0.6675, 0.999], ["Si", 0.3354, 0.1664, 0.9991], ["Si", 0.5023, 0.4983, 0.0007], ["Si", 0.6691, 0.8339, 0.0012], ["Si", 0.5029, 0.9986, 0.0008], ["Si", 0.6688, 0.3338, 0.9991], ["Si", 0.8379, 0.6665, 0.0012], ["Si", 0.8326, 0.163, 0.0014], ["C", 0.1684, 0.6664, 0.0122], ["C", 0.3345, 0.9987, 0.0132], ["C", 0.1681, 0.1656, 0.0135], ["C", 0.3353, 0.5003, 0.0134], ["C", 0.5012, 0.8316, 0.0143], ["C", 0.5023, 0.3327, 0.0137], ["C", 0.6695, 0.6655, 0.014], ["C", 0.836, 0.9984, 0.0143], ["C", 0.6672, 0.167, 0.0138], ["C", 0.8358, 0.4989, 0.0138], ["C", 0.0043, 0.8329, 0.0134], ["C", 0.0006, 0.3313, 0.0147], ["Si", 0.167, 0.667, 0.0549], ["Si", 0.3329, 0.9994, 0.0551], ["Si", 0.1667, 0.1662, 0.0553], ["Si", 0.3337, 0.5004, 0.0554], ["Si", 0.4998, 0.8327, 0.0557], ["Si", 0.5004, 0.333, 0.0554], ["Si", 0.6671, 0.6662, 0.0557], ["Si", 0.8341, 0.9997, 0.0557], ["Si", 0.6663, 0.1669, 0.0555], ["Si", 0.8335, 0.4995, 0.0555], ["Si", 0.0013, 0.8334, 0.0553], ["Si", 1.0, 0.3329, 0.0559], ["C", 0.1667, 0.5, 0.0694], ["C", 0.3333, 0.8333, 0.0694], ["C", 0.1667, 1.0, 0.0694], ["C", 0.3333, 0.3333, 0.0694], ["C", 0.5, 0.6667, 0.0694], ["C", 0.5, 0.1667, 0.0694], ["C", 0.6667, 0.5, 0.0694], ["C", 0.8333, 0.8333, 0.0694], ["C", 0.6667, 1.0, 0.0694], ["C", 0.8333, 0.3333, 0.0694], ["C", 0.0, 0.6667, 0.0694], ["C", 0.0, 0.1667, 0.0694], ["Si", 0.1667, 0.5, 0.1112], ["Si", 0.3333, 0.8333, 0.1112], ["Si", 0.1667, 1.0, 0.1112], ["Si", 0.3333, 0.3333, 0.1112], ["Si", 0.5, 0.6667, 0.1112], ["Si", 0.5, 0.1667, 0.1112], ["Si", 0.6667, 0.5, 0.1112], ["Si", 0.8333, 0.8333, 0.1112], ["Si", 0.6667, 1.0, 0.1112], ["Si", 0.8333, 0.3333, 0.1112], ["Si", 0.0, 0.6667, 0.1112], ["Si", 0.0, 0.1667, 0.1112], ["C", 0.1667, 0.6667, 0.1251], ["C", 0.3333, 0.0, 0.1251], ["C", 0.1667, 0.1667, 0.1251], ["C", 0.3333, 0.5, 0.1251], ["C", 0.5, 0.8333, 0.1251], ["C", 0.5, 0.3333, 0.1251], ["C", 0.6667, 0.6667, 0.1251], ["C", 0.8333, 0.0, 0.1251], ["C", 0.6667, 0.1667, 0.1251], ["C", 0.8333, 0.5, 0.1251], ["C", 0.0, 0.8333, 0.1251], ["C", 0.0, 0.3333, 0.1251], ["Si", 0.1667, 0.6667, 0.1668], ["Si", 0.3333, 0.0, 0.1668], ["Si", 0.1667, 0.1667, 0.1668], ["Si", 0.3333, 0.5, 0.1668], ["Si", 0.5, 0.8333, 0.1668], ["Si", 0.5, 0.3333, 0.1668], ["Si", 0.6667, 0.6667, 0.1668], ["Si", 0.8333, 0.0, 0.1668], ["Si", 0.6667, 0.1667, 0.1668], ["Si", 0.8333, 0.5, 0.1668], ["Si", 0.0, 0.8333, 0.1668], ["Si", 0.0, 0.3333, 0.1668], ["C", 1.0, 0.5, 0.1805], ["C", 0.1667, 0.8333, 0.1805], ["C", 0.0, 0.0, 0.1805], ["C", 0.1667, 0.3333, 0.1805], ["C", 0.3333, 0.6667, 0.1805], ["C", 0.3333, 0.1667, 0.1805], ["C", 0.5, 0.5, 0.1805], ["C", 0.6667, 0.8333, 0.1805], ["C", 0.5, 1.0, 0.1805], ["C", 0.6667, 0.3333, 0.1805], ["C", 0.8333, 0.6667, 0.1805], ["C", 0.8333, 0.1667, 0.1805], ["Si", 1.0, 0.5, 0.2223], ["Si", 0.1667, 0.8333, 0.2223], ["Si", 0.0, 0.0, 0.2223], ["Si", 0.1667, 0.3333, 0.2223], ["Si", 0.3333, 0.6667, 0.2223], ["Si", 0.3333, 0.1667, 0.2223], ["Si", 0.5, 0.5, 0.2223], ["Si", 0.6667, 0.8333, 0.2223], ["Si", 0.5, 1.0, 0.2223], ["Si", 0.6667, 0.3333, 0.2223], ["Si", 0.8333, 0.6667, 0.2223], ["Si", 0.8333, 0.1667, 0.2223], ["C", 0.1667, 0.6667, 0.2363], ["C", 0.3333, 0.0, 0.2363], ["C", 0.1667, 0.1667, 0.2363], ["C", 0.3333, 0.5, 0.2363], ["C", 0.5, 0.8333, 0.2363], ["C", 0.5, 0.3333, 0.2363], ["C", 0.6667, 0.6667, 0.2363], ["C", 0.8333, 0.0, 0.2363], ["C", 0.6667, 0.1667, 0.2363], ["C", 0.8333, 0.5, 0.2363], ["C", 0.0, 0.8333, 0.2363], ["C", 0.0, 0.3333, 0.2363], ["H", 0.1667, 0.6667, 0.2599], ["H", 0.3333, 0.0, 0.2599], ["H", 0.1667, 0.1667, 0.2599], ["H", 0.3333, 0.5, 0.2599], ["H", 0.5, 0.8333, 0.2599], ["H", 0.5, 0.3333, 0.2599], ["H", 0.6667, 0.6667, 0.2599], ["H", 0.8333, 0.0, 0.2599], ["H", 0.6667, 0.1667, 0.2599], ["H", 0.8333, 0.5, 0.2599], ["H", 0.0, 0.8333, 0.2599], ["H", 0.0, 0.3333, 0.2599], ["O", 0.5135, 0.6435, 0.9125], ["Zr", 0.5731, 0.7605, 0.7322], ["Zr", 0.4684, 0.328, 0.7204], ["O", 0.0012, 0.0793, 0.8546], ["Zr", 0.3343, 0.9732, 0.6721], ["O", 0.9955, 0.4472, 0.8047], ["O", 0.342, 0.1703, 0.9637], ["O", 0.9834, 0.1408, 0.6941], ["O", 0.4655, 0.1511, 0.7029], ["O", 0.5386, 0.8659, 0.8382], ["O", 0.2771, 0.2254, 0.8549], ["O", 0.5832, 0.8989, 0.7621], ["O", 0.7219, 0.0954, 0.8756], ["O", 0.8546, 0.5148, 0.85], ["O", 0.3195, 0.1533, 0.6415], ["Zr", 0.1931, 0.4937, 0.8286], ["O", 0.1805, 0.8476, 0.6423], ["O", 0.3282, 0.5051, 0.8612], ["Zr", 0.3675, 0.8655, 0.9348], ["O", 0.2054, 0.6916, 0.8302], ["O", 0.8059, 0.8484, 0.6881], ["O", 0.5967, 0.26, 0.8684], ["O", 0.1219, 0.9828, 0.8003], ["Zr", 0.861, 0.5101, 0.9341], ["Zr", 0.9756, 0.3132, 0.7172], ["O", 0.1679, 0.0149, 0.691], ["O", 0.3254, 0.2545, 0.7545], ["Zr", 0.9201, 0.8844, 0.7812], ["Zr", 0.0413, 0.8907, 0.929], ["Zr", 0.3371, 0.128, 0.7892], ["O", 0.1088, 0.3832, 0.7527], ["O", 0.4849, 0.3207, 0.806], ["Dy", 0.6046, 0.1014, 0.7359], ["O", 0.3412, 0.3364, 0.9108], ["O", 0.0364, 0.3556, 0.8594], ["Zr", 0.3294, 0.489, 0.9354], ["O", 0.8425, 0.6667, 0.9641], ["Zr", 0.7938, 0.5693, 0.741], ["O", 0.5047, 0.5034, 0.9638], ["Zr", 0.5058, 0.6999, 0.8686], ["O", 0.3394, 0.6712, 0.9619], ["Zr", 0.7858, 0.0042, 0.8447], ["O", 0.5139, 0.5308, 0.7432], ["O", 0.833, 0.1598, 0.9659], ["O", 0.8335, 0.2042, 0.7516], ["Zr", 0.4894, 0.3442, 0.8482], ["O", 0.1521, 0.4971, 0.6982], ["Zr", 0.9816, 0.9184, 0.714], ["O", 0.8537, 0.0061, 0.8008], ["Zr", 0.0092, 0.6392, 0.8127], ["O", 0.6758, 0.3478, 0.9627], ["O", 0.6767, 0.8406, 0.6407], ["Zr", 0.947, 0.2403, 0.7893], ["O", 0.4256, 0.0297, 0.7705], ["O", 0.7904, 0.245, 0.6916], ["O", 0.8005, 0.1956, 0.8236], ["O", 0.0125, 0.1512, 0.9124], ["Dy", 0.491, 0.2659, 0.929], ["O", 0.1579, 0.715, 0.7732], ["O", 0.164, 0.3414, 0.9648], ["O", 0.503, 0.9869, 0.9648], ["Zr", 0.6713, 0.6619, 0.6657], ["Zr", 0.1664, 0.1712, 0.6658], ["O", 0.0158, 0.0294, 0.7504], ["Zr", 0.8103, 0.4242, 0.6704], ["O", 0.9917, 0.4799, 0.9638], ["O", 0.8705, 0.6573, 0.7831], ["O", 0.494, 0.5169, 0.6409], ["O", 0.662, 0.3331, 0.6409], ["Zr", 0.814, 0.6679, 0.8737], ["O", 0.932, 0.4941, 0.7223], ["Zr", 0.1565, 0.6653, 0.7297], ["O", 0.4228, 0.0462, 0.9128], ["Zr", 0.8232, 0.3147, 0.8624], ["O", 0.8407, 0.8119, 0.9115], ["O", 0.8217, 0.1609, 0.6392], ["O", 0.8209, 0.6453, 0.6411], ["O", 0.9853, 0.684, 0.9094], ["O", 0.6695, 0.8271, 0.9654], ["Dy", 0.3891, 0.8098, 0.7907], ["O", 0.4162, 0.8054, 0.895], ["O", 0.0028, 0.7517, 0.7262], ["O", 0.9735, 0.4885, 0.6423], ["Zr", 0.777, 0.023, 0.6717], ["O", 0.7757, 0.7707, 0.7443], ["Zr", 0.313, 0.5247, 0.6709], ["O", 0.5038, 0.6551, 0.6907], ["O", 0.3497, 0.6536, 0.7454], ["O", 0.1805, 0.3455, 0.6408], ["O", 0.6982, 0.5202, 0.6952], ["O", 0.6468, 0.3548, 0.744], ["Zr", 0.1536, 0.2763, 0.8819], ["O", 0.3444, 0.0384, 0.8337], ["O", 0.6024, 0.5521, 0.8586], ["O", 0.7307, 0.8095, 0.8626], ["Zr", 0.3166, 0.454, 0.7661], ["O", 0.1598, 0.3168, 0.8025], ["O", 0.8594, 0.3506, 0.9094], ["Zr", 0.9755, 0.2799, 0.9362], ["O", 0.6917, 0.5127, 0.9135], ["O", 0.3194, 0.3429, 0.6913], ["Dy", 0.4835, 0.0099, 0.8678], ["O", 0.6304, 0.9506, 0.7048], ["O", 0.0078, 0.9887, 0.9637], ["Zr", 0.6796, 0.6877, 0.939], ["O", 0.3248, 0.66, 0.6404], ["O", 0.9931, 0.0239, 0.6408], ["O", 0.2895, 0.8253, 0.7036], ["O", 0.1517, 0.9759, 0.8928], ["O", 0.972, 0.7853, 0.8419], ["O", 0.4911, 0.9997, 0.6425], ["Zr", 0.1394, 0.9978, 0.849], ["O", 0.1779, 0.8385, 0.96], ["O", 0.3721, 0.5907, 0.8008], ["O", 0.1574, 0.4407, 0.9123]]}, "definitions": "The barrier for holes is the channel's valence edge less the insulator's, and that for electrons is the insulator's conduction edge less the channel's. By our own rule, the glass's valence edge passes over one filled level for every 20 anions, which in oxides usually puts it 0.2 to 0.7 eV under the highest, and with nitrogen can put it further. Its conduction edge passes over up to as many empty levels that are spread over fewer than ten atoms.", "run_times": ["r²SCAN and HSE06 on the channel's crystal in our DFT code (8 atoms): 8 s on 16 vCPUs (Intel Xeon).", "melt, quench and vibrations of the glass with PET-MAD, 6 runs (103 atoms): 957 to 1,817 s each on 4 vCPUs (AMD EPYC, Intel Xeon).", "r²SCAN relaxation of the glass in our DFT code, 6 runs (103 atoms): 109 to 394 s each on 16 vCPUs (AMD EPYC, Intel Xeon).", "levels of the glass in our DFT code, once with HSE06 and twice with dielectric-dependent PBE0, 6 runs (103 atoms): 258 to 409 s each on 16 vCPUs (AMD EPYC, Intel Xeon).", "melt and quench of the insulator on the channel with PET-MAD, 10 runs (283 atoms): 1,146 to 1,542 s each on 16 vCPUs (AMD EPYC).", "r²SCAN relaxation of the stack in our DFT code, 10 runs (379 atoms): 193 to 1,032 s each on 16 vCPUs (AMD EPYC, Intel Xeon)."]}